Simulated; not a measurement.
{"formula": "Tb4GaSbS9", "space_group": "Aea2", "property": "the gap and the moments in HISS, a hybrid with two range separations", "method": {"name": "a middle-range hybrid, starting from the crystal as relaxed in r²SCAN", "program": "dft", "run_in": "HISS", "in_general": "HISS has exact exchange only at middle range (Lucero et al., 2012). Spin–orbit coupling and zero-point motion are left out. Allowing for those, in our tests it usually beat HSE06 in main-group semiconductors above 1.5 eV (tetrahedral ones mostly within 0.3), copper and silver halides, and wide-gap ionic crystals, though there it stays too narrow. Narrower gaps were too wide, and transition-metal oxides' by up to 3 eV. The DFT code gives the levels and the moments, and our own scripts find the band edges among them.", "caveats": ["The 4f electrons of Tb are held in the core, so these bands lack their levels, some of which may really lie inside a gap.", "The authors of HISS fitted its three parameters partly to the band gaps of a small set of solids, and this crystal may have been among them.", "Our PAW files hold the 4f electrons of Tb in the core, as those of a trivalent ion, so its 4f moments and levels are left out unless a method treats that shell by name."]}, "notes": ["The DFT code calculated the crystal as relaxed in r²SCAN, with no atom moved, in HISS, which has exact exchange only at middle range, on PBE: at most 36%, where two electrons are 0.8 Å apart, and none where they meet or are far apart.", "The 4f electrons of Tb are held in the core, so these bands lack their levels, some of which may really lie inside a gap."], "structure": {"cell": {"a": 13.535, "b": 13.895, "c": 14.151}, "sites": [["Tb", "8b", 0.0997, 0.1719, 0], ["Tb", "8b", 0.104, 0.1096, 0.4526], ["Tb", "8b", 0.1857, 0.1661, 0.7187], ["Tb", "8b", 0.1878, 0.3904, 0.4916], ["Ga", "8b", 0.0906, 0.3949, 0.2272], ["Sb", "8b", 0.114, 0.4207, 0.7635], ["S", "4a", 0, 0, 0.0078], ["S", "4a", 0, 0, 0.6349], ["S", "8b", 0.0125, 0.1927, 0.8199], ["S", "8b", 0.0694, 0.2538, 0.5751], ["S", "8b", 0.0816, 0.0941, 0.2561], ["S", "8b", 0.0997, 0.4093, 0.9361], ["S", "8b", 0.1886, 0.3011, 0.1324], ["S", "8b", 0.1972, 0.4867, 0.3154], ["S", "8b", 0.2444, 0.2324, 0.3868], ["S", "8b", 0.2466, 0.0579, 0.0711]], "relaxed_in": "r²SCAN", "starting_structure": "a measured one from the Crystallography Open Database"}, "values": {"band_gap_by_HISS_in_eV": 3.54, "excess_of_the_least_direct_gap_over_the_band_gap_by_HISS_in_eV": 0.04}, "notes_on_the_results": {"notes": ["Band gap (HISS): 3.54 eV, indirect, from a point near k = (0.35, 0.03, 0) to the zone-boundary point k = (0.5, 0, 1). The least direct gap is 3.57 eV, at a point near k = (0.28, 0, 0.01). r²SCAN's own gap is 2.60 eV, from a point near k = (0.35, 0.03, 0) to the zone-boundary point k = (0, 0, 1), and its least direct gap is 2.65 eV. Here k is in the reciprocal axes of the conventional cell."]}, "run_times": {"this_calculation": ["HISS single point with band energies (60 atoms, 4 k-points, bands at 6 k-points): 14 min on 32 vCPUs (AMD EPYC)."]}}